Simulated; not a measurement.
{"formula": "C8H24Ge4MnN2S10", "space_group": "I-4", "property": "effective masses", "method": {"name": "r²SCAN+rVV10 without spin–orbit coupling or phonons, as the bare bands' conductivity masses, averaged over each edge's carriers at 300 K", "program": "The DFT code and BoltzTraP2 26.3.1", "known_error": "We have no test on magnets or on bands as narrow as its electrons' and holes', whose masses depend strongly on the functional, and whose real carriers often hop as small polarons."}, "notes": ["A carrier's mass is the harmonic mean over directions.", "The distance to the next band is the least at one k-point, among the states within 0.1 eV of the edge.", "The moments are held in their order, which a real crystal may have lost at 300 K. Another order, even of nearly the same energy, can halve or double a heavy mass.", "Values are capped at 50 mₑ. A heavier mass is only rough, and the interpolation's noise can make it far too light.", "The remaining notes are on the crystal's structure and ground state.", "Without a U, the gap in r²SCAN+rVV10 of a compound with moments on an open d shell can be several times too narrow.", "r²SCAN+rVV10 can choose the wrong magnetic order, or give one to a crystal that really has none."], "structure": {"cell": {"a": 9.403, "c": 14.201}, "sites": [["N", "2a", 0, 0, 0], ["N", "2c", 0, 0.5, 0.25], ["H", "8g", 0.0386, 0.1485, 0.1053], ["H", "8g", 0.0812, 0.1392, 0.8967], ["H", "8g", 0.0577, 0.3578, 0.1444], ["H", "8g", 0.0561, 0.7148, 0.2342], ["H", "8g", 0.0974, 0.3723, 0.3532], ["H", "8g", 0.0834, 0.7934, 0.016], ["Mn", "2b", 0, 0, 0.5], ["Ge", "8g", 0.0734, 0.3233, 0.6606], ["C", "8g", 0.0345, 0.6237, 0.189], ["C", "8g", 0.0503, 0.8814, 0.0608], ["S", "4f", 0, 0.5, 0.5659], ["S", "8g", 0.1076, 0.7562, 0.7477], ["S", "8g", 0.1679, 0.1555, 0.5778]], "relaxed_in": "r²SCAN+rVV10", "starting_structure": "a calculated one from the Materials Project"}, "values": {"electron_mass_mₑ": 4.4, "electron_masses_by_direction_mₑ": {"in the ab plane": 5.1, "along c": 3.5}, "electron_density_of_states_mass_mₑ": 2.8, "effective_density_of_conduction_states_at_300_K_per_cm3": 1.1e+20, "distance_to_the_next_conduction_band_of_its_spin_eV": 0.09, "hole_mass_mₑ": 14, "hole_masses_by_direction_mₑ": {"in the ab plane": 9.2, "along c": "over 50"}, "hole_density_of_states_mass_mₑ": 5.5, "effective_density_of_valence_states_at_300_K_per_cm3": 3.2e+20, "distance_to_the_next_valence_band_of_its_spin_eV": 0.32}, "ground_state": {"method": "r²SCAN+rVV10", "program": "dft", "energy_above_hull_meV_per_atom": 52, "magnetic_order": "antiferromagnetic"}, "notes_on_the_results": {"notes": ["Holes: 9.19 mₑ in the ab plane and 240 along c, with a harmonic mean of 13.5. Their density-of-states mass, with all bands and valleys, is 5.47 mₑ. At the edge's own wavevector, the next band of its spin lies 0.57 eV lower. Among the states within 0.1 eV of the edge, that vertical distance falls to about 0.32 eV.", "The magnetic cell is twice as large as the crystal's primitive cell. That folds the bands, so the next band can be the same one, brought from another wavevector.", "The remaining notes are on the crystal's structure and ground state.", "The spins lie 9.4 Å or more apart and hardly couple, so they would be paramagnetic at all but the lowest temperatures."]}, "run_times": {"this_property": ["r²SCAN+rVV10 single point with band energies, 5 runs (98 atoms, 32 k-points, spin-polarised): from 68 s (bands at 14 k-points) to 12 min (bands at 320 k-points) on 16 vCPUs (AMD EPYC), summing to 31 min.", "BoltzTraP2, band interpolation and Boltzmann transport (98 atoms, 16 bands, 81 irreducible k-points): 3 s on 4 vCPUs (AMD EPYC).", "Together these used 8.3 vCPU-hours."]}}